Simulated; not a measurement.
{"formula": "Ti3VRu2", "space_group": "P4/mmm", "property": "Bader charges", "method": {"name": "r²SCAN, with Bader's analysis of the density", "program": "our DFT code", "known_error": "In our tests on over 100 crystals, our DFT code's and VASP's mean charges of an element differed by 0.01 e in the median, and by about 0.3 e at most, in perchlorates, where our DFT code's match a calculation with all the electrons."}, "notes": ["Sites are numbered by element in the order of the structure's list, and are given only where an element's atoms differ by 0.05 e or more.", "A Bader charge is not an oxidation state: in a salt it's usually smaller, and in an alloy it also counts how the atoms share the space.", "Our own script averages the atoms' charges, and gives any maximum of the density on a bond between two like atoms of a non-metal or metalloid to those atoms.", "Electrons between the atoms, as in an electride, count as an atom's unless the density has a maximum there.", "The remaining notes are on the crystal's structure and ground state.", "r²SCAN can give a metal moments that are too large, or that the real one lacks, and can choose the wrong order."], "values": {"mean_charges_e": {"Ti": 1.24, "V": -0.48, "Ru": -1.62}, "charges_of_unlike_sites_e": {"Ti1": 1.44, "Ti2": 1.14}, "mean_basin_volumes_Å3": {"Ti": 10.2, "V": 17.2, "Ru": 20.7}}, "structure": {"cell": {"a": 3.088, "c": 9.367}, "sites": [["Ti", "1a", 0, 0, 0], ["Ti", "2g", 0, 0, 0.3245], ["V", "1d", 0.5, 0.5, 0.5], ["Ru", "2h", 0.5, 0.5, 0.1641]], "relaxed_in": "r²SCAN", "starting_structure": "a calculated one from the Alexandria database"}, "ground_state": {"method": "r²SCAN", "program": "our DFT code", "energy_above_hull_meV_per_atom": 0, "magnetic_order": "antiferromagnetic"}, "run_times": {"this_property": ["Our DFT code, r²SCAN single point with Bader charges (12 atoms, 486 k-points, spin-polarised): 21 s on 16 vCPUs (AMD EPYC)."]}}